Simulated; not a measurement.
{"formula": "CsAuCl3", "space_group": "I4/mmm", "property": "an insulator's gap by self-consistent GW, with excitons in the screening", "method": {"name": "QSGW with the vertex, starting from the crystal as relaxed in r²SCAN+rVV10", "program": "Our DFT code; VASP 6.6.1", "in_general": "Quasiparticle self-consistent GW, with a vertex that adds the attraction between electrons and holes to its screening, and so removes most of plain QSGW's excess. A like method missed measured gaps by 0.3 eV on average over 101 crystals (Großmann and colleagues, 2025). Spin–orbit coupling and phonons, which both narrow gaps, are left out. Our DFT code calculates the first step and VASP the further cycles. Our own scripts extrapolate the first step in plane waves and k-points, add the cycles' change, corrected for their coarse mesh, and interpolate onto denser bands."}, "values": {"band_gap_by_QSGW_with_the_vertex_in_eV": null, "least_direct_gap_by_QSGW_with_the_vertex_in_eV": null}, "structure": {"cell": {"a": 7.342, "c": 10.799}, "sites": [["Cs", "4d", 0, 0.5, 0.25], ["Au", "2a", 0, 0, 0], ["Au", "2b", 0, 0, 0.5], ["Cl", "4e", 0, 0, 0.2143], ["Cl", "8h", 0.2744, 0.2744, 0]], "relaxed_in": "r²SCAN+rVV10", "starting_structure": "a measured one from the Crystallography Open Database"}, "notes_on_the_results": {"notes": ["QSGW with the vertex: no result. With the vertex the cycles or their screening don't settle, or the gap closes, on 8 k-points. It counts as no value, but in a run on 8 k-points, with no correction, the gap in successive cycles was 1.65, 1.63, 1.60, 1.60, 1.59, 1.59 eV. In the last three the vertex multiplied ε∞ by 1.51, 2.10, 2.15, whereas a sound run has a steady factor of between 1 and 1.5. So coarse a mesh may be the cause.", "Plain QSGW, by VASP on top of our DFT code's G₀W₀ and without spin–orbit coupling or phonons, does give a gap. Between the two edge states HSE06 gives a gap of 0.99 eV, one step of GW from it gives 1.43 and QSGW gives 1.61. The last figure's numerical error is about ±0.17 eV. Spin–orbit coupling on Au can narrow the gap by tenths of an eV or more where its p or d states form a band edge, above all a degenerate one."]}, "run_times": {"this_calculation": ["Our DFT code, G₀W₀@HSE06 quasiparticle energies with their ground state (10 atoms, 16 k-points, 710 bands, 100 eV screening cutoff): 79 s on 4 vCPUs (AMD EPYC).", "Our DFT code, G₀W₀@HSE06 quasiparticle energies with their ground state (10 atoms, 4×4×4 k-mesh, 710 bands, 100 eV screening cutoff): 50 s on 16 vCPUs (AMD EPYC).", "Our DFT code, G₀W₀@r²SCAN quasiparticle energies with their ground state, 3 runs (10 atoms, 4 k-points): from 14 s (710 bands, 100 eV screening cutoff) to 2.0 min (1,450 bands, 165 eV screening cutoff) on 4 vCPUs (Intel Xeon), summing to 3.3 min.", "Our DFT code, G₀W₀@r²SCAN quasiparticle energies with their ground state (10 atoms, 4 k-points, 2,820 bands, 260 eV screening cutoff): 46 s on 16 vCPUs (AMD EPYC).", "Our DFT code, r²SCAN+rVV10 single point with band energies (10 atoms, 75 k-points, bands at 6 k-points): 8 s on 4 vCPUs (Intel Xeon)."]}}